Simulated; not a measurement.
{"formula": "Ba2AcRhO6", "space_group": "C2/m", "property": "relaxed structure and formation energy", "method": {"name": "r²SCAN", "program": "dft", "known_error": "On oxides and halides in our tests, it missed measured formation enthalpies by 0.07 eV per atom and volumes by 1% on average."}, "notes": ["A learned potential took the relaxation's first steps, and DFT finished it. No distortion of lower symmetry was looked for, except any that an order of spins or orbitals brings, so the crystal may be unstable against one.", "The values with spin–orbit coupling rest on a further run, with no atom moved and the spins started along c. All the others leave it out.", "The hull is built from a list of measured and predicted phases of these elements, in the same method. Most of those were relaxed by a learned potential and then loosely by DFT, which in a few left the potential's cell as it was.", "In our tests the cohesive energies of 22 transition metals missed by 0.4 eV per atom on average, and a compound carries its elements' errors in proportion.", "The states at the Fermi level are averaged over about 0.1 eV.", "A label such as O1 counts that element's sites, in the structure's order.", "The formation energy is relative to bcc Ba, fcc Rh, fcc Ac and O₂ molecules.", "Our list of phases has no other structure of this formula, so none was compared.", "Actinium has no stable isotope, so this crystal is radioactive.", "Without a U, r²SCAN can turn an insulating oxide or halide with moments into a metal.", "The magnetic orders were compared without spin–orbit coupling, which is strong on Rh, and can change which is lowest.", "r²SCAN can give a metal moments that are too large, or that the real one lacks, and can choose the wrong order."], "values": {"formation_energy_eV_per_atom": -2.41, "energy_above_hull_meV_per_atom": 31, "cohesive_energy_eV_per_atom": 5.42, "band_gap_eV": 0.0, "states_at_fermi_level_per_eV_per_atom": 0.32, "unenhanced_sommerfeld_coefficient_mJ_per_K2_per_mol_of_atoms": 0.74, "density_g_per_cm3": 7.18, "volume_Å3_per_atom": 16.2, "magnetic_order": "ferromagnetic", "kind_of_order_is_decided_in_this_method": true, "net_moment_μB_per_formula_unit": 2.0, "formation_energy_with_spin_orbit_eV_per_atom": -2.414, "band_gap_with_spin_orbit_eV": 0.0, "states_at_fermi_level_with_spin_orbit_per_eV_per_atom": 0.29, "dimensions_of_bonding": 3, "is_polar": false, "nearest_neighbours_Å": {"Rh–O": 1.94, "Ac–O": 2.41, "Ba–O": 2.77}, "neighbours": {"Ba": "12 O at 2.77 to 3.47 Å [distorted BaO₁₂ cuboctahedron]", "Rh": "6 O (2 at 1.94 and 4 at 1.98 Å) [RhO₆ octahedron]", "Ac": "6 O (4 at 2.41 and 2 at 2.44 Å) [AcO₆ octahedron, angles 86 to 94°]", "O1": "1 Rh at 1.94 Å, 1 Ac at 2.44 Å and 3 Ba (1 at 2.77 and 2 at 3.08 Å)", "O2": "1 Rh at 1.98 Å, 1 Ac at 2.41 Å and 4 Ba (2 at 2.77 to 2.85 and 2 at 3.22 to 3.43 Å)"}, "shortest_distances_of_other_pairs_Å": {"Ba–Rh": 3.69, "Ba–Ac": 3.74}, "lowest_mixture_of_other_formulas": [{"formula": "Ba4Rh3O10", "space_group": "P2_1/c", "share_of_atoms": 0.486, "formation_energy_eV_per_atom": -2.0, "structure_is_by_analogy": true}, {"formula": "Ac2O3", "space_group": "P-3m1", "share_of_atoms": 0.25, "formation_energy_eV_per_atom": -3.6, "structure_is_from": "the Materials Project"}, {"formula": "BaO2", "space_group": "I4/mmm", "share_of_atoms": 0.15, "formation_energy_eV_per_atom": -2.087, "structure_is_from": "the Materials Project"}, {"formula": "Ba5Rh2O9", "space_group": "P321", "share_of_atoms": 0.114, "formation_energy_eV_per_atom": -2.247, "structure_is_by_analogy": true}], "energy_above_that_mixture_meV_per_atom": 31}, "structure": {"cell": {"a": 10.472, "b": 6.072, "c": 6.213, "beta": 124.91}, "sites": [["Ba", "4i", 0.2564, 0, 0.7654], ["Rh", "2a", 0, 0, 0], ["Ac", "2d", 0, 0.5, 0.5], ["O", "4i", 0.2191, 0, 0.2861], ["O", "8j", 0.0378, 0.2301, 0.8167]], "relaxed_in": "r²SCAN", "before_relaxation": {"source": "a calculated one from the Alexandria database", "space_group": "C2/m", "cell": {"a": 10.604, "b": 6.126, "c": 6.256, "beta": 124.77}, "sites": [["Ba", "4i", 0.2553, 0, 0.7639], ["Rh", "2a", 0, 0, 0], ["Ac", "2d", 0, 0.5, 0.5], ["O", "4i", 0.2233, 0, 0.2882], ["O", "8j", 0.0368, 0.2301, 0.8142]]}}, "notes_on_the_results": {"notes": ["Through its 12 O, Ba shares faces with 6 Ba, 4 Rh and 4 Ac, and corners with 12 Ba. Through its 6 O, Rh shares faces with 8 Ba, and corners with 6 Ac. Through its 6 O, Ac shares faces with 8 Ba, and corners with 6 Rh."]}, "run_times": {"relaxation_and_ground_state": ["The learned potential PET-MAD, first guess at the structure, which DFT may not use (10 atoms): 9 s on 4 vCPUs (AMD EPYC).", "r²SCAN single point, 2 runs (10 atoms): 31 s (180 k-points, light settings) and 36 s (4×4×4 k-mesh, spin-polarised) on 4 vCPUs (Intel Xeon).", "r²SCAN single point, 14 runs (spin-polarised): from 10 s (10 atoms, 192 k-points, light settings) to 2.1 min (20 atoms, 256 k-points) on 16 vCPUs (Intel Xeon), summing to 8.7 min.", "r²SCAN relaxation, 2 runs (spin-polarised): 2.4 min (10 atoms, 6×6×6 k-mesh, 9 steps) and 3.9 min (20 atoms, 108 k-points, 12 steps) on 16 vCPUs (Intel Xeon).", "r²SCAN single point with band energies, 2 runs (10 atoms, 8×8×8 k-mesh, spin-polarised): 37 s (bands at 29 k-points) and 83 s (bands at 400 k-points) on 16 vCPUs (Intel Xeon).", "r²SCAN single point with density of states (10 atoms, 5×5×5 k-mesh, 10×10×10 k-mesh for the density of states, spin-polarised): 49 s on 16 vCPUs (Intel Xeon).", "r²SCAN+SOC single point with density of states (10 atoms, 5×5×5 k-mesh, 10×10×10 k-mesh for the density of states): 3.7 min on 16 vCPUs (Intel Xeon).", "Together these used 5.8 vCPU-hours."]}}